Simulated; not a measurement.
{"formula": "BaPt", "space_group": "P6_3/mmc", "property": "electron–phonon coupling and superconductivity", "method": {"name": "Harmonic phonons and their coupling to the electrons by linear response in PBEsol, with spin–orbit coupling, and then the isotropic Eliashberg equations, with an assumed μ* of 0.13, the conventional value (arXiv:cond-mat/9604124), which we take at the phonons' root mean square energy", "program": "dft", "known_error": "In our tests on 11 heavy superconductors it gave 0.4 to 3.4 times the measured transition temperatures, and typically 0.8 times."}, "notes": ["The mesh of phonons stands for a supercell 15 Å wide. The electrons' smearing of 0.4 eV, with which the phonons were calculated, can hide a weak charge-density wave. For the sums over the Fermi surface, the phonons and their coupling were interpolated onto a much denser mesh.", "A transition temperature of zero means that none was found down to 0.1 K.", "It's in PBEsol since we don't run r²SCAN's linear response with spin–orbit coupling."], "caution": "Some of these results are doubtful; see the notes after them.", "values": {"electron_phonon_coupling_lambda": 0.13, "lambda_by_the_element_that_moves": {"Ba": 0.06, "Pt": 0.07}, "three_lowest_branches_share_of_lambda_percent": 40, "most_strongly_coupled_share_of_the_zone_that_gives_half_of_lambda_percent": 21, "superconducting_temperature_K": 0.0, "superconducting_temperature_at_other_mu_star_K": {"0.10": 0, "0.16": 0}, "superconducting_temperature_anisotropic_K": 0.0, "sommerfeld_coefficient_with_phonon_enhancement_mJ_per_K2_per_mol_of_formula_units": 1.2, "states_of_both_spins_at_fermi_level_per_eV_per_atom": 0.23, "plasma_energy_eV": 2.0, "root_mean_square_fermi_speed_1e6_m_per_s": 0.45, "coupling_weighted_logarithmic_mean_phonon_energy_meV": 7.6, "coupling_weighted_root_mean_square_phonon_energy_meV": 8.7, "lambda_times_mean_square_phonon_energy_meV2": 9.8, "phonon_energy_below_which_half_of_lambda_lies_meV": 7.4, "highest_phonon_energy_meV": 19}, "structure": {"cell": {"a": 5.082, "c": 5.452}, "sites": [["Ba", "2c", "1/3", "2/3", 0.25], ["Pt", "2a", 0, 0, 0]], "relaxed_in": "r²SCAN", "starting_structure": "a measured one from the Crystallography Open Database"}, "ground_state": {"method": "r²SCAN", "program": "dft", "energy_above_hull_meV_per_atom": 0, "magnetic_order": "none"}, "notes_on_the_results": {"notes": ["The values aren't for the structure given, but for the one to which it relaxes again in PBEsol without spin–orbit coupling, where its volume is 4.1% smaller.", "The density of states is averaged over much less than 0.1 eV, and a mean over that range differs from it.", "With an eighth of the points on the mesh for the Fermi surface, λ comes out 2% higher. The full mesh's density of states is within 3% of the converged one. The phonons' own mesh wasn't refined. The phonons were calculated directly at none of the wavevectors that would double the primitive cell, so an instability there could be missed.", "The remaining notes are on the crystal's structure and ground state.", "Learned potentials relaxed some other structures of this formula and put them higher, and DFT didn't calculate them, so one may still be lower."]}, "run_times": {"this_property": ["PBEsol single point (4 atoms, 5×5×5 k-mesh): 3 s on 4 vCPUs (AMD EPYC).", "PBEsol relaxation, 2 runs (4 atoms): 7 s (448 k-points, 4 steps) and 14 s (13×13×13 k-mesh, 5 steps) on 4 vCPUs (AMD EPYC).", "PBEsol+SOC DFPT electron–phonon coupling with its ground state, Boltzmann resistivity and Eliashberg equations (4 atoms, 6×6×6 k-mesh, 3×3×3 q-mesh, 16×16×16 fine k- and q-mesh): 19 min on 60 vCPUs (AMD EPYC).", "Together these used 19 vCPU-hours."]}}